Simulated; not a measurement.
{"formula": "CuS2O5", "space_group": "C2/c", "property": "magnetic ground state among collinear orders", "method": {"name": "r²SCAN+rVV10", "program": "dft", "known_error": "On insulators without a U in our tests, it told rightly whether a magnet has a net moment or is an antiferromagnet in 124 of 135, missed measured ordered moments by 0.4 μB on average, and gave an order to 9 of 22 that really have none. Its competing phases and elements may have used one too. Put on one zero, their energies agreed within 0.13 meV per atom in nine of ten, but about one magnetic run in fifty ended in another state."}, "notes": ["The moments are spins alone, and a site's is that within a sphere whose radius is about 0.4 of its atom's shortest bond.", "A label such as O2 counts that element's sites, in the structure's order.", "r²SCAN binds monovalent Cu in oxides too weakly against divalent Cu and the metal, by about 0.1 eV for each Cu atom in our test against measurement. So it makes Cu₂O unstable against CuO and Cu, though the real one is stable.", "Without a U, the gap in r²SCAN+rVV10 of a compound with moments on an open d shell can be several times too narrow."], "caution": "Some of these results are doubtful; see the notes after them.", "structure": {"cell": {"a": 12.43, "b": 4.637, "c": 8.043, "beta": 111.8}, "sites": [["Cu", "4a", 0, 0, 0], ["S", "8f", 0.1296, 0.4165, 0.3261], ["O", "4e", 0, 0.5991, 0.25], ["O", "8f", 0.1211, 0.2383, 0.4763], ["O", "8f", 0.1217, 0.2245, 0.1729]], "relaxed_in": "r²SCAN+rVV10", "starting_structure": "a calculated one from the Open Quantum Materials Database"}, "values": {"magnetic_order": "antiferromagnetic", "kind_of_order_is_decided_in_this_method": true, "net_moment_μB_per_formula_unit": 0.0, "site_moments_μB": {"Cu": [0.6, -0.6], "O2": [0.04, -0.04], "O3": [0.04, -0.04]}, "list_of_orders": [{"order": "the ground state's order (spins opposed in all of the Cu–Cu pairs at 4.06 Å, none at 4.57 Å, none at 6.45 Å and all at 6.64 Å)", "energy_meV_per_magnetic_atom": -43}, {"order": "spins opposed in all of the Cu–Cu pairs at 4.06 Å, all at 4.57 Å, half at 6.45 Å and half at 6.64 Å", "energy_meV_per_magnetic_atom": -43}, {"order": "spins opposed in all of the Cu–Cu pairs at 4.06 Å, none at 4.57 Å, all at 6.45 Å and none at 6.64 Å", "energy_meV_per_magnetic_atom": -43}, {"order": "spins opposed in half of the Cu–Cu pairs at 4.06 Å, none at 4.57 Å, half at 6.45 Å and all at 6.64 Å", "energy_meV_per_magnetic_atom": -23}, {"order": "parallel spins", "energy_meV_per_magnetic_atom": 0}]}, "ground_state": {"method": "r²SCAN+rVV10", "program": "dft", "energy_above_hull_meV_per_atom": 101}, "notes_on_the_results": {"notes": ["By their coarse meshes of k-points, the list's energies can be several meV off.", "Spins are opposed in all of the Cu–Cu pairs at 4.02 Å and in none at 4.64 Å. The spins form alternating (1 0 −1) layers, 3.9 Å apart.", "This is the lowest state found from nine collinear starts. The list's distances and energies, per Cu, are from rougher runs with fewer k-points, on the structure relaxed from parallel spins. With the two compared states relaxed and with the full k-points, this state lies 45 meV per Cu below parallel spins. The list leaves out further states, from −23 up."]}}